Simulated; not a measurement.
{"material": "amorphous SiO₂/largely crystalline HfO₂ with an oxide layer of 75% Nb and 25% Ga", "family": "dipole layers between amorphous silica and largely crystalline hafnia", "design": {"dopant": "Ga", "codopant": "Nb", "share": 75}, "added_cations_1e14_per_cm2": {"Ga": 1.81, "Nb": 5.44}, "method": "Learned potentials made this structure. NEP89 quenched the two films, and PET-MAD relaxed them, and then, with every mass set to 25 u, melted the middle of the stack at 5000 K, held it at 3200 K for 4.5 ps, cooled it to 1400 K in 9 ps and then to 100 K, and relaxed it. r²SCAN at 500 eV (PAW, Γ point, dipole correction) then relaxed it for up to 12 steps, towards 0.12 eV/Å. Atoms tagged 0 stayed where the potentials put them, and those tagged 2 moved as one body. The undoped stacks' and crystalline oxides' values were calculated beforehand in the DFT code, with the same PAW files. A threshold shift is the vacuum step of a blank, which is the same stack with a layer of HfO₂, less this stack's.", "check_against_measurements": "This method missed its check: for six elements, differences between mean shifts were 0.32 V off, where 0.25 was allowed and predicting no change gives 0.44. That supports a large change's direction, and not its size. The other quantities are unchecked. No measured shift was compared for Ga. No measured shift was compared for Nb.", "limits": "There is no silicon channel, gate metal or fixed charge, and the layer was put at the interface by hand. The potentials have no explicit long-range electrostatics. PET-MAD's energies favour large dipoles more than r²SCAN's do, so it probably exaggerates differences between layers. The slab's free faces can set its gap. The melt's height is fixed by an assumed volume for each oxide, which the added thickness mostly repeats.", "note": "This is one small glass. Its step scatters from glass to glass by 0.6 to 1.2 V, depending on the layer, so only the mean of many is a prediction. A state's shares are as the DFT code divides it among the atoms, and another division would give other shares.", "zero_of_the_shifts": "The blank only adds HfO₂ to HfO₂, which should shift nothing, yet its vacuum step lies 0.26 ± 0.05 V from that of the stack with no layer, for an unknown cause. So the zero of these shifts is unsure by about that much, and those from the blank were mostly more negative than the measured ones. This layer's mean shift is negative from the blank and positive from the stack with no layer, so the calculation doesn't show which way it moves a threshold.", "threshold_shift_of_all_cells_V": {"mean": -0.053, "standard_error": 0.064, "cells": 125, "mean_from_the_stack_with_no_layer": 0.201}, "r2SCAN": {"vacuum_step_hafnia_less_silica_eV": -1.857, "slab_gap_eV": 3.675, "highest_filled_state_shares": {"Si": 0.0, "O": 0.94, "Hf": 0.04, "Nb": 0.01, "Ga": 0.0}, "lowest_empty_state_shares": {"Si": 0.02, "O": 0.33, "Hf": 0.03, "Nb": 0.62, "Ga": 0.0}, "threshold_shift_V": 0.073, "largest_force_left_eV_per_angstrom": 0.083, "dopants": {"Ga": {"effective_coordination_number": 3.77, "oxygen_bond_angstrom": 1.827, "share_of_its_oxygens_on_Si": 0.38, "share_of_its_oxygens_on_Hf": 0.75}, "Nb": {"effective_coordination_number": 4.81, "oxygen_bond_angstrom": 1.928, "share_of_its_oxygens_on_Si": 0.25, "share_of_its_oxygens_on_Hf": 0.64}}, "Si_O_Si_bridges": 40, "oxygens_on_one_Si": 16, "O_O_bonds": 0}, "structure_from_the_learned_potentials": {"cell_angstrom": [10.5, 10.5, 30.0], "elements": "Si Si Si O O Si O Si O O O O O Si O Si O Si O O O Si O O Si O O O O O Si Si Si O Si Si O Si O O O O Si O Si O O O O O Si Si O O O Si Si O O O Si O O Si O O O O O O O O O O Hf O Hf Hf Hf O O Hf O O O O O O Hf Hf O Hf Hf O O Hf Hf O O Hf Hf Hf O O O Hf O Hf O Hf Hf O O O O O Hf O O Hf O O O O O O O O O O Hf O O O O O Hf O O Hf O O O Hf Nb O O O O O O O Ga O Ga O Nb Nb O O O O O Nb O O O O Nb Nb", "tags": "01111111100001010101110111110010001100111110011111000000000100001001011121112222112112211221212212122121211122121112112211112121121122212122222111111111111111111111111111", "positions_angstrom": [[6.223, 4.49, 6.76], [6.241, 4.669, 9.822], [9.537, 1.651, 10.741], [4.053, 2.324, 12.644], [9.274, 3.939, 15.966], [1.563, 5.27, 10.852], [1.038, 5.007, 9.345], [0.993, 10.1, 19.908], [6.588, 7.817, 11.366], [4.187, 0.811, 6.109], [7.568, 8.087, 6.211], [6.368, 3.982, 8.287], [7.666, 4.291, 6.012], [3.058, 7.962, 11.537], [9.73, 7.758, 7.692], [5.114, 1.173, 12.176], [4.166, 2.169, 8.303], [7.959, 2.288, 13.306], [9.373, 4.705, 7.946], [9.08, 1.767, 12.262], [0.091, 9.467, 14.84], [1.072, 10.212, 15.935], [4.89, 8.663, 6.564], [8.269, 1.364, 17.473], [6.55, 9.292, 12.194], [5.259, 5.97, 9.795], [2.181, 7.256, 15.644], [7.07, 10.247, 11.001], [3.679, 10.112, 8.402], [10.27, 10.38, 7.419], [7.47, 0.133, 9.493], [9.988, 9.17, 8.433], [6.169, 7.696, 7.02], [6.127, 0.39, 8.584], [5.623, 7.512, 10.035], [4.099, 3.821, 11.953], [9.416, 6.224, 5.662], [9.2, 7.764, 6.157], [10.052, 3.134, 10.319], [2.618, 4.11, 11.272], [3.536, 7.621, 13.032], [0.038, 0.349, 10.732], [0.631, 9.32, 10.676], [8.571, 9.499, 9.11], [10.389, 3.931, 8.958], [4.266, 8.286, 10.469], [8.329, 1.492, 9.652], [7.693, 5.311, 10.434], [2.264, 6.701, 10.91], [8.333, 1.488, 14.706], [9.216, 4.729, 6.316], [3.746, 9.859, 6.782], [6.428, 7.874, 8.643], [5.076, 3.48, 6.154], [2.205, 9.547, 6.242], [0.645, 10.102, 6.086], [0.906, 2.618, 6.417], [0.977, 9.071, 9.053], [0.717, 1.18, 5.614], [5.379, 3.74, 10.865], [3.995, 2.358, 6.683], [5.842, 6.102, 6.721], [2.51, 2.918, 6.291], [4.596, 0.791, 9.065], [4.62, 1.001, 10.628], [0.59, 2.769, 8.037], [10.373, 3.712, 5.74], [1.976, 9.189, 11.544], [10.183, 8.895, 5.391], [5.16, 10.082, 12.638], [6.532, 1.774, 12.707], [4.332, 4.979, 13.043], [9.765, 4.715, 22.787], [6.191, 0.945, 19.091], [7.649, 10.168, 15.198], [4.283, 10.022, 17.66], [1.016, 0.58, 23.08], [6.265, 8.489, 24.177], [2.761, 3.242, 24.179], [6.265, 9.962, 22.788], [4.893, 4.563, 18.035], [9.845, 2.225, 20.412], [6.265, 1.99, 22.594], [9.74, 6.063, 18.765], [0.698, 8.694, 20.67], [4.513, 1.945, 24.552], [1.015, 1.95, 24.552], [0.96, 9.05, 17.136], [8.059, 10.33, 18.92], [9.765, 3.244, 24.179], [2.766, 9.965, 22.793], [0.923, 5.018, 18.973], [6.262, 3.241, 24.179], [10.123, 3.143, 18.502], [1.015, 7.198, 24.553], [9.768, 8.493, 24.181], [2.821, 7.556, 20.455], [2.765, 1.993, 22.594], [1.655, 5.445, 13.746], [4.515, 0.578, 23.079], [4.513, 5.827, 23.072], [9.726, 7.196, 20.514], [6.268, 7.239, 22.59], [4.367, 6.166, 20.931], [8.011, 1.946, 24.55], [8.414, 7.313, 17.533], [7.201, 6.875, 15.944], [3.03, 2.534, 20.573], [8.016, 7.196, 24.546], [1.014, 5.832, 23.076], [6.001, 7.194, 20.353], [1.011, 4.392, 24.606], [2.115, 6.77, 18.634], [1.202, 0.87, 20.952], [1.77, 4.313, 17.322], [4.514, 4.387, 24.6], [8.196, 5.286, 14.898], [1.153, 3.487, 20.42], [9.771, 1.995, 22.595], [2.766, 8.491, 24.179], [3.936, 2.258, 15.979], [6.499, 4.606, 15.686], [8.903, 8.474, 19.237], [8.187, 0.766, 20.836], [8.013, 4.388, 24.601], [8.146, 3.283, 20.417], [9.767, 9.965, 22.792], [7.899, 6.416, 20.961], [4.348, 0.866, 20.877], [6.264, 4.712, 22.787], [3.02, 8.251, 17.323], [2.477, 9.633, 19.351], [4.516, 7.194, 24.546], [2.764, 7.242, 22.592], [9.776, 7.244, 22.593], [4.325, 7.885, 18.942], [8.014, 5.827, 23.074], [1.027, 6.108, 20.872], [2.762, 4.715, 22.79], [8.015, 0.577, 23.079], [4.517, 9.635, 24.604], [8.014, 9.637, 24.605], [1.017, 9.641, 24.609], [6.404, 2.354, 20.543], [3.507, 3.594, 17.168], [9.639, 6.658, 15.98], [6.704, 6.531, 18.413], [7.509, 9.191, 13.471], [0.038, 5.481, 11.569], [2.669, 10.109, 15.638], [8.528, 6.499, 13.159], [8.117, 9.279, 16.995], [4.242, 0.491, 16.06], [3.904, 5.062, 15.777], [0.458, 7.78, 15.57], [10.199, 0.354, 19.162], [4.764, 9.962, 19.53], [9.649, 2.393, 16.85], [6.521, 9.097, 19.661], [5.846, 0.075, 15.41], [4.464, 8.785, 21.08], [8.036, 3.872, 13.48], [4.605, 7.43, 16.31], [8.979, 6.474, 11.445], [4.756, 3.44, 20.684], [9.955, 8.156, 11.068], [0.556, 1.224, 16.244], [3.146, 2.359, 18.621], [5.603, 5.892, 16.744], [3.179, 6.081, 14.223]]}, "structure_after_r2SCAN": {"cell_angstrom": [10.5, 10.5, 30.0], "elements": "Si Si Si O O Si O Si O O O O O Si O Si O Si O O O Si O O Si O O O O O Si Si Si O Si Si O Si O O O O Si O Si O O O O O Si Si O O O Si Si O O O Si O O Si O O O O O O O O O O Hf O Hf Hf Hf O O Hf O O O O O O Hf Hf O Hf Hf O O Hf Hf O O Hf Hf Hf O O O Hf O Hf O Hf Hf O O O O O Hf O O Hf O O O O O O O O O O Hf O O O O O Hf O O Hf O O O Hf Nb O O O O O O O Ga O Ga O Nb Nb O O O O O Nb O O O O Nb Nb", "tags": "01111111100001010101110111110010001100111110011111000000000100001001011121112222112112211221212212122121211122121112112211112121121122212122222111111111111111111111111111", "positions_angstrom": [[6.223, 4.49, 6.76], [6.261, 4.669, 9.81], [9.548, 1.643, 10.723], [4.054, 2.333, 12.633], [9.232, 3.858, 15.688], [1.586, 5.268, 10.835], [1.058, 4.985, 9.33], [0.666, 10.048, 19.698], [6.563, 7.791, 11.374], [4.187, 0.811, 6.109], [7.568, 8.087, 6.211], [6.368, 3.982, 8.287], [7.666, 4.291, 6.012], [3.056, 7.961, 11.491], [9.73, 7.758, 7.692], [5.057, 1.139, 12.157], [4.166, 2.169, 8.303], [7.9, 2.274, 13.198], [9.373, 4.705, 7.946], [9.081, 1.748, 12.245], [-0.196, 9.333, 14.666], [0.817, 10.059, 15.733], [4.89, 8.663, 6.564], [7.987, 1.116, 17.119], [6.492, 9.273, 12.178], [5.258, 5.953, 9.799], [1.859, 7.05, 15.449], [7.041, 10.205, 10.984], [3.679, 10.112, 8.402], [10.27, 10.38, 7.419], [7.464, 0.122, 9.493], [9.988, 9.17, 8.433], [6.169, 7.696, 7.02], [6.127, 0.39, 8.584], [5.621, 7.496, 10.024], [4.141, 3.821, 11.916], [9.416, 6.224, 5.662], [9.2, 7.764, 6.157], [10.055, 3.127, 10.315], [2.683, 4.12, 11.196], [3.527, 7.599, 12.988], [0.06, 0.356, 10.724], [0.639, 9.323, 10.672], [8.571, 9.499, 9.11], [10.389, 3.931, 8.958], [4.267, 8.283, 10.432], [8.319, 1.481, 9.665], [7.707, 5.323, 10.397], [2.256, 6.717, 10.844], [8.263, 1.558, 14.649], [9.216, 4.729, 6.316], [3.746, 9.859, 6.782], [6.428, 7.874, 8.643], [5.076, 3.48, 6.154], [2.205, 9.547, 6.242], [0.645, 10.102, 6.086], [0.906, 2.618, 6.417], [0.977, 9.071, 9.053], [0.717, 1.18, 5.614], [5.432, 3.716, 10.856], [3.995, 2.358, 6.683], [5.842, 6.102, 6.721], [2.51, 2.918, 6.291], [4.596, 0.791, 9.065], [4.569, 0.998, 10.619], [0.59, 2.769, 8.037], [10.373, 3.712, 5.74], [1.993, 9.2, 11.529], [10.183, 8.895, 5.391], [5.076, 10.039, 12.581], [6.506, 1.666, 12.659], [4.394, 4.988, 12.998], [9.408, 4.709, 22.566], [5.842, 0.874, 18.843], [7.413, 10.266, 15.186], [3.996, 9.864, 17.394], [0.659, 0.574, 22.859], [5.908, 8.482, 23.956], [2.404, 3.236, 23.958], [5.908, 9.956, 22.566], [4.665, 4.223, 17.843], [9.466, 2.17, 20.158], [5.907, 1.984, 22.373], [9.387, 5.973, 18.577], [0.377, 8.634, 20.449], [4.156, 1.939, 24.331], [0.658, 1.944, 24.331], [0.712, 8.904, 16.939], [7.714, 10.24, 18.705], [9.407, 3.238, 23.958], [2.409, 9.959, 22.572], [0.596, 4.976, 18.752], [5.904, 3.234, 23.958], [9.705, 2.979, 18.234], [0.658, 7.192, 24.332], [9.411, 8.486, 23.96], [2.468, 7.524, 20.239], [2.408, 1.986, 22.372], [1.704, 5.369, 13.434], [4.157, 0.572, 22.858], [4.155, 5.82, 22.851], [9.385, 7.136, 20.302], [5.911, 7.232, 22.369], [4.013, 6.125, 20.721], [7.653, 1.939, 24.329], [8.027, 7.189, 17.365], [6.875, 6.661, 15.761], [2.664, 2.449, 20.344], [7.658, 7.189, 24.325], [0.657, 5.825, 22.855], [5.646, 7.141, 20.146], [0.654, 4.386, 24.384], [1.802, 6.672, 18.426], [0.851, 0.826, 20.734], [1.506, 4.162, 17.19], [4.156, 4.38, 24.379], [8.012, 5.181, 14.763], [0.806, 3.418, 20.139], [9.414, 1.988, 22.374], [2.408, 8.484, 23.958], [3.406, 2.054, 15.707], [6.397, 4.311, 15.65], [8.551, 8.392, 19.037], [7.823, 0.718, 20.606], [7.656, 4.382, 24.38], [7.762, 3.212, 20.164], [9.41, 9.959, 22.571], [7.554, 6.378, 20.757], [4.038, 0.815, 20.672], [5.907, 4.706, 22.566], [2.775, 8.076, 17.06], [2.164, 9.616, 19.166], [4.159, 7.187, 24.324], [2.406, 7.236, 22.371], [9.418, 7.238, 22.372], [3.993, 7.808, 18.73], [7.656, 5.821, 22.853], [0.681, 6.049, 20.656], [2.404, 4.708, 22.569], [7.657, 0.57, 22.858], [4.16, 9.629, 24.383], [7.656, 9.631, 24.384], [0.66, 9.634, 24.388], [6.012, 2.297, 20.297], [3.189, 3.357, 16.969], [9.336, 6.564, 15.879], [6.329, 6.382, 18.238], [7.399, 9.221, 13.494], [0.025, 5.48, 11.496], [2.402, 9.886, 15.383], [8.529, 6.471, 13.123], [7.666, 9.113, 16.835], [3.925, 0.341, 15.806], [3.714, 4.784, 15.608], [0.159, 7.652, 15.4], [9.849, 0.252, 18.96], [4.412, 9.91, 19.292], [9.378, 2.246, 16.533], [6.165, 9.025, 19.432], [5.606, 0.198, 15.25], [4.116, 8.742, 20.85], [7.859, 3.864, 13.282], [4.288, 7.136, 16.064], [8.987, 6.484, 11.407], [4.363, 3.385, 20.472], [9.967, 8.169, 11.075], [0.336, 1.077, 16.084], [2.868, 2.112, 18.418], [5.354, 5.574, 16.575], [3.129, 6.039, 14.122]]}, "run_times": ["melt and quench of 2 cells with the learned potential PET-MAD, 64 runs (170 atoms): 2,083 to 6,668 s each on 4 vCPUs (AMD EPYC, Intel Xeon).", "r²SCAN relaxation, 128 runs (170 atoms): 102 to 1,479 s each on 16 vCPUs (AMD EPYC, Intel Xeon).", "HSE06 single point, 4 runs (170 atoms): 487 to 857 s each on 16 vCPUs (AMD EPYC, Intel Xeon)."]}